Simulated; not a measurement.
{"series": "exchange with a surface group, as the reaction changes (crystal: GaN; face: (0001); cover of the other sites: H; other atom's group: H; at a surface Ga atom, with one top atom in four uncovered)", "what_changes": "the reaction", "about": "These values are gathered from the members' own records, and the series may have further members that aren't given here. A pair of members is compared in the methods that have both. The methods disagree on it if two put it in opposite orders, each by more than any stated margin, and it's otherwise too close to tell if one is within that margin. Signs are counted likewise. A percentage is null where the mean size is within the margin. Agreement between methods doesn't show that they're right.", "quantities": [{"quantity": "the barrier from the lowest earlier minimum on the surface to the saddle, in eV", "methods_and_checks": ["Plane-wave PAW DFT on slabs in the DFT code, with no zero-point terms. A learned potential proposed the structures, r²SCAN+rVV10 converged them, and any other method is a single point on those. This sort of step hasn't been checked against measurements. Where 17 of our saddles' energies from the gas were set against experiments, mostly for small molecules on silicon and metals, r²SCAN+rVV10 was off by 0.38 eV on average (70% of their mean size), and too low in 16. On the same structures the error was 0.30 eV (55%) in rev-vdW-DF2, 0.28 eV (51%) in RPBE. RPBE has no dispersion term, so can put a state that dispersion binds, as it does a large adsorbed molecule, far too high. The methods' agreement is therefore also counted without it."], "members": [{"member": "Al(CH₃)₃(g) + NH₂* → NH(Al(CH₃)₂)* + CH₄(g)", "note": "Other bonds changed too, so its value isn't this step's."}, {"member": "AlCl₃(g) + NH₂* → NH(AlCl₂)* + HCl(g)", "note": "The path rises with no saddle."}, {"member": "B(C₂H₅)₃(g) + NH₂* → NH(B(C₂H₅)₂)* + C₂H₆(g)", "note": "Its own record lists a doubt. Its barrier is out of a deeper well, in which a ligand has passed to the surface.", "r²SCAN+rVV10": 1.64, "HSE06-D3(BJ)": 1.72, "rev-vdW-DF2": 1.58, "RPBE": 1.6, "ωB97M-V": 1.88}, {"member": "Ga(CH₃)₃(g) + NH₂* → NH(Ga(CH₃)₂)* + CH₄(g)", "note": "Other bonds changed too, so its value isn't this step's."}, {"member": "GaCl₃(g) + NH₂* → NH(GaCl₂)* + HCl(g)", "note": "Its own record lists a doubt.", "r²SCAN+rVV10": 1.75, "HSE06-D3(BJ)": 1.77, "rev-vdW-DF2": 1.65, "RPBE": 1.71, "ωB97M-V": 1.98}, {"member": "GeH₄(g) + NH₂* → NH(GeH₃)* + H₂(g)", "note": "Its own record lists a doubt. Its barrier is out of a deeper well, in which a ligand has passed to the surface.", "r²SCAN+rVV10": 1.35, "HSE06-D3(BJ)": 1.41, "rev-vdW-DF2": 1.26, "RPBE": 1.3, "ωB97M-V": 1.61}, {"member": "H₂(g) + CH₃* → H* + CH₄(g)", "r²SCAN+rVV10": 0.87, "HSE06-D3(BJ)": 0.91, "rev-vdW-DF2": 0.9, "RPBE": 0.99, "ωB97M-V": 1.14}, {"member": "H₂(g) + Cl* → H* + HCl(g)", "note": "No path was found."}, {"member": "H₂(g) + C₂H₅* → H* + C₂H₆(g)", "r²SCAN+rVV10": 1.01, "HSE06-D3(BJ)": 1.03, "rev-vdW-DF2": 1.0, "RPBE": 0.93, "ωB97M-V": 1.28}, {"member": "H₂O(g) + CH₃* → OH* + CH₄(g)", "r²SCAN+rVV10": 0.82, "HSE06-D3(BJ)": 0.91, "rev-vdW-DF2": 0.81, "RPBE": 0.88, "ωB97M-V": 1.01}, {"member": "H₂O(g) + Cl* → OH* + HCl(g)", "note": "The path rises with no saddle."}, {"member": "H₂O(g) + C₂H₅* → OH* + C₂H₆(g)", "r²SCAN+rVV10": 0.94, "HSE06-D3(BJ)": 1.02, "rev-vdW-DF2": 0.89, "RPBE": 0.82, "ωB97M-V": 1.14}, {"member": "H₂O(g) + H* → OH* + H₂(g)", "note": "Only a part of the step has a saddle."}, {"member": "In(CH₃)₃(g) + NH₂* → NH(In(CH₃)₂)* + CH₄(g)", "note": "Its own record lists a doubt. Its path starts with one bond already parted, for which no saddle was located.", "r²SCAN+rVV10": 1.79, "HSE06-D3(BJ)": 1.87, "rev-vdW-DF2": 1.74, "RPBE": 1.78, "ωB97M-V": 2.0}, {"member": "Mg(C₅H₅)₂(g) + NH₂* → NH(MgC₅H₅)* + C₅H₆(g)", "note": "Its own record lists a doubt. Its barrier is out of a deeper well, in which a ligand has passed to the surface.", "r²SCAN+rVV10": 1.99, "HSE06-D3(BJ)": 2.09, "rev-vdW-DF2": 1.86, "RPBE": 1.76}, {"member": "NH₃(g) + CH₃* → NH₂* + CH₄(g)", "note": "Its own record lists a doubt.", "r²SCAN+rVV10": 1.5, "HSE06-D3(BJ)": 1.57, "rev-vdW-DF2": 1.45, "RPBE": 1.49, "ωB97M-V": 1.68}, {"member": "NH₃(g) + Cl* → NH₂* + HCl(g)", "note": "No path was found."}, {"member": "NH₃(g) + C₂H₅* → NH₂* + C₂H₆(g)", "note": "Its own record lists a doubt. It counts from the gas bound at another site.", "r²SCAN+rVV10": 1.55, "HSE06-D3(BJ)": 1.62, "rev-vdW-DF2": 1.48, "RPBE": 1.4, "ωB97M-V": 1.76}, {"member": "NH₃(g) + H* → NH₂* + H₂(g)", "r²SCAN+rVV10": 1.74, "HSE06-D3(BJ)": 1.8, "rev-vdW-DF2": 1.59, "RPBE": 1.53, "ωB97M-V": 1.77}, {"member": "N₂H₄(g) + CH₃* → N₂H₃* + CH₄(g)", "r²SCAN+rVV10": 1.47, "HSE06-D3(BJ)": 1.56, "rev-vdW-DF2": 1.4, "RPBE": 1.45, "ωB97M-V": 1.68}, {"member": "N₂H₄(g) + Cl* → N₂H₃* + HCl(g)", "note": "Only a part of the step has a saddle."}, {"member": "N₂H₄(g) + C₂H₅* → N₂H₃* + C₂H₆(g)", "note": "Its own record lists a doubt. It counts from the gas bound at another site.", "r²SCAN+rVV10": 1.5, "HSE06-D3(BJ)": 1.58, "rev-vdW-DF2": 1.42, "RPBE": 1.36, "ωB97M-V": 1.72}, {"member": "N₂H₄(g) + H* → N₂H₃* + H₂(g)", "note": "Its own record lists a doubt. Its barrier is out of a deeper well, in which a bond has already changed.", "r²SCAN+rVV10": 1.79, "HSE06-D3(BJ)": 1.87, "rev-vdW-DF2": 1.61, "RPBE": 1.52, "ωB97M-V": 2.03}, {"member": "SiH₂Cl₂(g) + NH₂* → NH(SiH₂Cl)* + HCl(g)", "note": "Only a later part of the step has a saddle."}, {"member": "SiH₄(g) + NH₂* → NH(SiH₃)* + H₂(g)", "note": "Only a later part of the step has a saddle."}, {"member": "Zn(C₂H₅)₂(g) + NH₂* → NH(ZnC₂H₅)* + C₂H₆(g)", "note": "Only a later part of the step has a saddle."}], "agreement": {"margin": 0.03, "all methods but RPBE": {"on_each_member's_sign": {"agree": 15, "disagree": 0}, "on_each_pair's_order": {"agree": 90, "disagree": 2, "too_close_to_tell": 13}}, "all methods": {"on_each_member's_sign": {"agree": 15, "disagree": 0}, "on_each_pair's_order": {"agree": 85, "disagree": 10, "too_close_to_tell": 10}}, "HSE06-D3(BJ) against r²SCAN+rVV10": {"on_each_member's_sign": {"agree": 15, "disagree": 0}, "on_each_pair's_order": {"agree": 98, "disagree": 0, "too_close_to_tell": 7}, "mean_difference": 0.068, "mean_absolute_difference_as_percent_of_the_mean_size": 4.7, "mean_absolute_difference_in_changes_between_members_as_percent_of_their_mean_size": 6.2}, "rev-vdW-DF2 against r²SCAN+rVV10": {"on_each_member's_sign": {"agree": 15, "disagree": 0}, "on_each_pair's_order": {"agree": 94, "disagree": 1, "too_close_to_tell": 10}, "mean_difference": -0.0713, "mean_absolute_difference_as_percent_of_the_mean_size": 5.2, "mean_absolute_difference_in_changes_between_members_as_percent_of_their_mean_size": 14.7}, "ωB97M-V against r²SCAN+rVV10": {"on_each_member's_sign": {"agree": 14, "disagree": 0}, "on_each_pair's_order": {"agree": 82, "disagree": 1, "too_close_to_tell": 8}, "mean_difference": 0.211, "mean_absolute_difference_as_percent_of_the_mean_size": 15.0, "mean_absolute_difference_in_changes_between_members_as_percent_of_their_mean_size": 14.2}, "RPBE against r²SCAN+rVV10": {"on_each_member's_sign": {"agree": 15, "disagree": 0}, "on_each_pair's_order": {"agree": 89, "disagree": 8, "too_close_to_tell": 8}, "mean_difference": -0.0793, "mean_absolute_difference_as_percent_of_the_mean_size": 7.1, "mean_absolute_difference_in_changes_between_members_as_percent_of_their_mean_size": 29.3}}}, {"quantity": "the largest rise on the whole way from the reactants to the products, any desorption included, in eV", "methods_and_checks": ["Plane-wave PAW DFT on slabs in the DFT code, with no zero-point terms. A learned potential proposed the structures, r²SCAN+rVV10 converged them, and any other method is a single point on those. This sort of step hasn't been checked against measurements. Where 17 of our saddles' energies from the gas were set against experiments, mostly for small molecules on silicon and metals, r²SCAN+rVV10 was off by 0.38 eV on average (70% of their mean size), and too low in 16. On the same structures the error was 0.30 eV (55%) in rev-vdW-DF2, 0.28 eV (51%) in RPBE. RPBE has no dispersion term, so can put a state that dispersion binds, as it does a large adsorbed molecule, far too high. The methods' agreement is therefore also counted without it."], "members": [{"member": "Al(CH₃)₃(g) + NH₂* → NH(Al(CH₃)₂)* + CH₄(g)", "note": "Other bonds changed too, so its value isn't this step's."}, {"member": "AlCl₃(g) + NH₂* → NH(AlCl₂)* + HCl(g)", "note": "No saddle was found. Its own record lists a doubt.", "r²SCAN+rVV10": 2.26, "HSE06-D3(BJ)": 2.26, "rev-vdW-DF2": 2.13, "ωB97M-V": 2.28}, {"member": "B(C₂H₅)₃(g) + NH₂* → NH(B(C₂H₅)₂)* + C₂H₆(g)", "note": "Its own record lists a doubt. Its barrier is out of a deeper well, in which a ligand has passed to the surface.", "r²SCAN+rVV10": 1.64, "HSE06-D3(BJ)": 1.72, "rev-vdW-DF2": 1.58, "RPBE": 1.6, "ωB97M-V": 1.88}, {"member": "Ga(CH₃)₃(g) + NH₂* → NH(Ga(CH₃)₂)* + CH₄(g)", "note": "Other bonds changed too, so its value isn't this step's."}, {"member": "GaCl₃(g) + NH₂* → NH(GaCl₂)* + HCl(g)", "note": "Its own record lists a doubt.", "r²SCAN+rVV10": 2.08, "HSE06-D3(BJ)": 2.1, "rev-vdW-DF2": 1.95, "RPBE": 1.71, "ωB97M-V": 2.13}, {"member": "GeH₄(g) + NH₂* → NH(GeH₃)* + H₂(g)", "note": "Its own record lists a doubt. Its barrier is out of a deeper well, in which a ligand has passed to the surface.", "r²SCAN+rVV10": 1.35, "HSE06-D3(BJ)": 1.41, "rev-vdW-DF2": 1.26, "RPBE": 1.3, "ωB97M-V": 1.61}, {"member": "H₂(g) + CH₃* → H* + CH₄(g)", "r²SCAN+rVV10": 0.87, "HSE06-D3(BJ)": 0.91, "rev-vdW-DF2": 0.9, "RPBE": 1.05, "ωB97M-V": 1.14}, {"member": "H₂(g) + Cl* → H* + HCl(g)", "note": "No path was found."}, {"member": "H₂(g) + C₂H₅* → H* + C₂H₆(g)", "r²SCAN+rVV10": 1.01, "HSE06-D3(BJ)": 1.03, "rev-vdW-DF2": 1.0, "RPBE": 0.97, "ωB97M-V": 1.28}, {"member": "H₂O(g) + CH₃* → OH* + CH₄(g)", "r²SCAN+rVV10": 0.82, "HSE06-D3(BJ)": 0.91, "rev-vdW-DF2": 0.81, "RPBE": 0.88, "ωB97M-V": 1.01}, {"member": "H₂O(g) + Cl* → OH* + HCl(g)", "note": "No saddle was found.", "r²SCAN+rVV10": 2.47, "HSE06-D3(BJ)": 2.52, "rev-vdW-DF2": 2.23, "RPBE": 1.68, "ωB97M-V": 2.48}, {"member": "H₂O(g) + C₂H₅* → OH* + C₂H₆(g)", "r²SCAN+rVV10": 0.94, "HSE06-D3(BJ)": 1.02, "rev-vdW-DF2": 0.89, "RPBE": 0.82, "ωB97M-V": 1.14}, {"member": "H₂O(g) + H* → OH* + H₂(g)", "note": "Its own record lists a doubt. One of its bonds parts where no saddle was located, so its value may be too low.", "r²SCAN+rVV10": 0.96, "HSE06-D3(BJ)": 1.04, "rev-vdW-DF2": 0.83, "RPBE": 0.79, "ωB97M-V": 1.0}, {"member": "In(CH₃)₃(g) + NH₂* → NH(In(CH₃)₂)* + CH₄(g)", "note": "Its own record lists a doubt. Its path starts with one bond already parted, for which no saddle was located.", "r²SCAN+rVV10": 1.89, "HSE06-D3(BJ)": 1.98, "rev-vdW-DF2": 1.74, "RPBE": 1.78, "ωB97M-V": 2.0}, {"member": "Mg(C₅H₅)₂(g) + NH₂* → NH(MgC₅H₅)* + C₅H₆(g)", "note": "Its own record lists a doubt. Its barrier is out of a deeper well, in which a ligand has passed to the surface.", "r²SCAN+rVV10": 1.99, "HSE06-D3(BJ)": 2.09, "rev-vdW-DF2": 1.86, "RPBE": 1.76}, {"member": "NH₃(g) + CH₃* → NH₂* + CH₄(g)", "note": "Its own record lists a doubt.", "r²SCAN+rVV10": 1.5, "HSE06-D3(BJ)": 1.57, "rev-vdW-DF2": 1.45, "RPBE": 1.49, "ωB97M-V": 1.68}, {"member": "NH₃(g) + Cl* → NH₂* + HCl(g)", "note": "No path was found."}, {"member": "NH₃(g) + C₂H₅* → NH₂* + C₂H₆(g)", "note": "Its own record lists a doubt. It counts from the gas bound at another site.", "r²SCAN+rVV10": 1.55, "HSE06-D3(BJ)": 1.62, "rev-vdW-DF2": 1.48, "RPBE": 1.4, "ωB97M-V": 1.76}, {"member": "NH₃(g) + H* → NH₂* + H₂(g)", "r²SCAN+rVV10": 1.74, "HSE06-D3(BJ)": 1.8, "rev-vdW-DF2": 1.59, "RPBE": 1.53, "ωB97M-V": 1.77}, {"member": "N₂H₄(g) + CH₃* → N₂H₃* + CH₄(g)", "r²SCAN+rVV10": 1.47, "HSE06-D3(BJ)": 1.56, "rev-vdW-DF2": 1.4, "RPBE": 1.45, "ωB97M-V": 1.68}, {"member": "N₂H₄(g) + Cl* → N₂H₃* + HCl(g)", "note": "Its own record lists a doubt.", "r²SCAN+rVV10": 2.34, "HSE06-D3(BJ)": 2.36, "rev-vdW-DF2": 2.12, "RPBE": 1.59, "ωB97M-V": 2.33}, {"member": "N₂H₄(g) + C₂H₅* → N₂H₃* + C₂H₆(g)", "note": "Its own record lists a doubt. It counts from the gas bound at another site.", "r²SCAN+rVV10": 1.5, "HSE06-D3(BJ)": 1.58, "rev-vdW-DF2": 1.42, "RPBE": 1.36, "ωB97M-V": 1.72}, {"member": "N₂H₄(g) + H* → N₂H₃* + H₂(g)", "note": "Its own record lists a doubt. Its barrier is out of a deeper well, in which a bond has already changed.", "r²SCAN+rVV10": 1.79, "HSE06-D3(BJ)": 1.87, "rev-vdW-DF2": 1.61, "RPBE": 1.52, "ωB97M-V": 2.03}, {"member": "SiH₂Cl₂(g) + NH₂* → NH(SiH₂Cl)* + HCl(g)", "note": "Only a later part of the step has a saddle."}, {"member": "SiH₄(g) + NH₂* → NH(SiH₃)* + H₂(g)", "note": "Only a later part of the step has a saddle."}, {"member": "Zn(C₂H₅)₂(g) + NH₂* → NH(ZnC₂H₅)* + C₂H₆(g)", "note": "Only a later part of the step has a saddle."}]}, {"quantity": "the saddle's energy from the gas, in eV", "methods_and_checks": ["Plane-wave PAW DFT on slabs in the DFT code, with no zero-point terms. A learned potential proposed the structures, r²SCAN+rVV10 converged them, and any other method is a single point on those. This sort of step hasn't been checked against measurements. Where 17 of our saddles' energies from the gas were set against experiments, mostly for small molecules on silicon and metals, r²SCAN+rVV10 was off by 0.38 eV on average (70% of their mean size), and too low in 16. On the same structures the error was 0.30 eV (55%) in rev-vdW-DF2, 0.28 eV (51%) in RPBE. RPBE has no dispersion term, so can put a state that dispersion binds, as it does a large adsorbed molecule, far too high. The methods' agreement is therefore also counted without it."], "members": [{"member": "Al(CH₃)₃(g) + NH₂* → NH(Al(CH₃)₂)* + CH₄(g)", "note": "Its own record lists a doubt.", "r²SCAN+rVV10": -0.61, "HSE06-D3(BJ)": -0.64, "rev-vdW-DF2": -0.3, "RPBE": 0.71, "ωB97M-V": -0.43}, {"member": "AlCl₃(g) + NH₂* → NH(AlCl₂)* + HCl(g)", "note": "The path rises with no saddle."}, {"member": "B(C₂H₅)₃(g) + NH₂* → NH(B(C₂H₅)₂)* + C₂H₆(g)", "note": "Its own record lists a doubt. Its barrier is out of a deeper well, in which a ligand has passed to the surface.", "r²SCAN+rVV10": -0.35, "HSE06-D3(BJ)": -0.44, "rev-vdW-DF2": -0.13, "RPBE": 1.4, "ωB97M-V": -0.25}, {"member": "Ga(CH₃)₃(g) + NH₂* → NH(Ga(CH₃)₂)* + CH₄(g)", "note": "Its own record lists a doubt.", "r²SCAN+rVV10": 0.21, "HSE06-D3(BJ)": 0.19, "rev-vdW-DF2": 0.46, "RPBE": 1.43, "ωB97M-V": 0.4}, {"member": "GaCl₃(g) + NH₂* → NH(GaCl₂)* + HCl(g)", "note": "Its own record lists a doubt.", "r²SCAN+rVV10": -0.75, "HSE06-D3(BJ)": -0.88, "rev-vdW-DF2": -0.51, "RPBE": 0.44, "ωB97M-V": -0.56}, {"member": "GeH₄(g) + NH₂* → NH(GeH₃)* + H₂(g)", "note": "Its own record lists a doubt. Its barrier is out of a deeper well, in which a ligand has passed to the surface.", "r²SCAN+rVV10": -0.02, "HSE06-D3(BJ)": -0.05, "rev-vdW-DF2": 0.09, "RPBE": 0.79, "ωB97M-V": 0.17}, {"member": "H₂(g) + CH₃* → H* + CH₄(g)", "r²SCAN+rVV10": 0.63, "HSE06-D3(BJ)": 0.67, "rev-vdW-DF2": 0.73, "RPBE": 1.05, "ωB97M-V": 0.87}, {"member": "H₂(g) + Cl* → H* + HCl(g)", "note": "No path was found."}, {"member": "H₂(g) + C₂H₅* → H* + C₂H₆(g)", "r²SCAN+rVV10": 0.77, "HSE06-D3(BJ)": 0.78, "rev-vdW-DF2": 0.83, "RPBE": 0.97, "ωB97M-V": 1.02}, {"member": "H₂O(g) + CH₃* → OH* + CH₄(g)", "r²SCAN+rVV10": -0.59, "HSE06-D3(BJ)": -0.42, "rev-vdW-DF2": -0.37, "RPBE": 0.2, "ωB97M-V": -0.38}, {"member": "H₂O(g) + Cl* → OH* + HCl(g)", "note": "The path rises with no saddle."}, {"member": "H₂O(g) + C₂H₅* → OH* + C₂H₆(g)", "r²SCAN+rVV10": -0.46, "HSE06-D3(BJ)": -0.32, "rev-vdW-DF2": -0.29, "RPBE": 0.12, "ωB97M-V": -0.25}, {"member": "H₂O(g) + H* → OH* + H₂(g)", "note": "Only a part of the step has a saddle."}, {"member": "In(CH₃)₃(g) + NH₂* → NH(In(CH₃)₂)* + CH₄(g)", "note": "Its own record lists a doubt. Its path starts with one bond already parted, for which no saddle was located.", "r²SCAN+rVV10": -1.04, "HSE06-D3(BJ)": -1.08, "rev-vdW-DF2": -0.67, "RPBE": 0.66, "ωB97M-V": -0.86}, {"member": "Mg(C₅H₅)₂(g) + NH₂* → NH(MgC₅H₅)* + C₅H₆(g)", "note": "Its own record lists a doubt. Its barrier is out of a deeper well, in which a ligand has passed to the surface.", "r²SCAN+rVV10": 0.42, "HSE06-D3(BJ)": 0.16, "rev-vdW-DF2": 0.46, "RPBE": 1.7}, {"member": "NH₃(g) + CH₃* → NH₂* + CH₄(g)", "note": "Its own record lists a doubt.", "r²SCAN+rVV10": -0.47, "HSE06-D3(BJ)": -0.38, "rev-vdW-DF2": -0.28, "RPBE": 0.36, "ωB97M-V": -0.29}, {"member": "NH₃(g) + Cl* → NH₂* + HCl(g)", "note": "No path was found."}, {"member": "NH₃(g) + C₂H₅* → NH₂* + C₂H₆(g)", "note": "Its own record lists a doubt.", "r²SCAN+rVV10": -0.39, "HSE06-D3(BJ)": -0.32, "rev-vdW-DF2": -0.24, "RPBE": 0.24, "ωB97M-V": -0.19}, {"member": "NH₃(g) + H* → NH₂* + H₂(g)", "r²SCAN+rVV10": -0.26, "HSE06-D3(BJ)": -0.2, "rev-vdW-DF2": -0.19, "RPBE": 0.31, "ωB97M-V": -0.25}, {"member": "N₂H₄(g) + CH₃* → N₂H₃* + CH₄(g)", "r²SCAN+rVV10": -0.87, "HSE06-D3(BJ)": -0.72, "rev-vdW-DF2": -0.65, "RPBE": 0.32, "ωB97M-V": -0.65}, {"member": "N₂H₄(g) + Cl* → N₂H₃* + HCl(g)", "note": "Only a part of the step has a saddle."}, {"member": "N₂H₄(g) + C₂H₅* → N₂H₃* + C₂H₆(g)", "note": "Its own record lists a doubt.", "r²SCAN+rVV10": -0.46, "HSE06-D3(BJ)": -0.37, "rev-vdW-DF2": -0.31, "RPBE": 0.37, "ωB97M-V": -0.22}, {"member": "N₂H₄(g) + H* → N₂H₃* + H₂(g)", "note": "Its own record lists a doubt. Its barrier is out of a deeper well, in which a bond has already changed.", "r²SCAN+rVV10": -0.57, "HSE06-D3(BJ)": -0.44, "rev-vdW-DF2": -0.46, "RPBE": 0.33, "ωB97M-V": -0.32}, {"member": "SiH₂Cl₂(g) + NH₂* → NH(SiH₂Cl)* + HCl(g)", "note": "Only a later part of the step has a saddle."}, {"member": "SiH₄(g) + NH₂* → NH(SiH₃)* + H₂(g)", "note": "Only a later part of the step has a saddle."}, {"member": "Zn(C₂H₅)₂(g) + NH₂* → NH(ZnC₂H₅)* + C₂H₆(g)", "note": "Only a later part of the step has a saddle."}], "agreement": {"margin": 0.03, "all methods but RPBE": {"on_each_member's_sign": {"agree": 16, "disagree": 1}, "on_each_pair's_order": {"agree": 111, "disagree": 10, "too_close_to_tell": 15}}, "all methods": {"on_each_member's_sign": {"agree": 4, "disagree": 13}, "on_each_pair's_order": {"agree": 74, "disagree": 51, "too_close_to_tell": 11}}, "HSE06-D3(BJ) against r²SCAN+rVV10": {"on_each_member's_sign": {"agree": 16, "disagree": 0, "too_close_to_tell": 1}, "on_each_pair's_order": {"agree": 122, "disagree": 5, "too_close_to_tell": 9}, "mean_difference": 0.0206, "mean_absolute_difference_as_percent_of_the_mean_size": 17.5, "mean_absolute_difference_in_changes_between_members_as_percent_of_their_mean_size": 22.0}, "rev-vdW-DF2 against r²SCAN+rVV10": {"on_each_member's_sign": {"agree": 16, "disagree": 0, "too_close_to_tell": 1}, "on_each_pair's_order": {"agree": 124, "disagree": 2, "too_close_to_tell": 10}, "mean_difference": 0.175, "mean_absolute_difference_as_percent_of_the_mean_size": 33.6, "mean_absolute_difference_in_changes_between_members_as_percent_of_their_mean_size": 18.0}, "ωB97M-V against r²SCAN+rVV10": {"on_each_member's_sign": {"agree": 15, "disagree": 0, "too_close_to_tell": 1}, "on_each_pair's_order": {"agree": 106, "disagree": 2, "too_close_to_tell": 12}, "mean_difference": 0.19, "mean_absolute_difference_as_percent_of_the_mean_size": 36.0, "mean_absolute_difference_in_changes_between_members_as_percent_of_their_mean_size": 10.9}, "RPBE against r²SCAN+rVV10": {"on_each_member's_sign": {"agree": 4, "disagree": 12, "too_close_to_tell": 1}, "on_each_pair's_order": {"agree": 85, "disagree": 41, "too_close_to_tell": 10}, "mean_difference": 0.954, "mean_absolute_difference_as_percent_of_the_mean_size": 182.8, "mean_absolute_difference_in_changes_between_members_as_percent_of_their_mean_size": 85.2}}}, {"quantity": "the reaction energy, in eV", "methods_and_checks": ["Plane-wave PAW DFT on slabs in the DFT code, with no zero-point terms. A learned potential proposed the structures, r²SCAN+rVV10 converged them, and any other method is a single point on those. This sort of step hasn't been checked against measurements. Where 17 of our saddles' energies from the gas were set against experiments, mostly for small molecules on silicon and metals, r²SCAN+rVV10 was off by 0.38 eV on average (70% of their mean size), and too low in 16. On the same structures the error was 0.30 eV (55%) in rev-vdW-DF2, 0.28 eV (51%) in RPBE. RPBE has no dispersion term, so can put a state that dispersion binds, as it does a large adsorbed molecule, far too high. The methods' agreement is therefore also counted without it."], "members": [{"member": "Al(CH₃)₃(g) + NH₂* → NH(Al(CH₃)₂)* + CH₄(g)", "note": "Its own record lists a doubt.", "HSE06-D3(BJ)": -1.98, "rev-vdW-DF2": -1.62, "RPBE": -0.94, "ωB97M-V": -1.89}, {"member": "AlCl₃(g) + NH₂* → NH(AlCl₂)* + HCl(g)", "note": "Its own record lists a doubt.", "r²SCAN+rVV10": -0.46, "HSE06-D3(BJ)": -0.65, "rev-vdW-DF2": -0.3, "RPBE": 0.29, "ωB97M-V": -0.51}, {"member": "B(C₂H₅)₃(g) + NH₂* → NH(B(C₂H₅)₂)* + C₂H₆(g)", "note": "Its own record lists a doubt. Its barrier is out of a deeper well, in which a ligand has passed to the surface.", "r²SCAN+rVV10": -1.62, "HSE06-D3(BJ)": -1.7, "rev-vdW-DF2": -1.48, "RPBE": -0.88, "ωB97M-V": -1.69}, {"member": "Ga(CH₃)₃(g) + NH₂* → NH(Ga(CH₃)₂)* + CH₄(g)", "note": "Its own record lists a doubt.", "r²SCAN+rVV10": -1.0, "HSE06-D3(BJ)": -1.05, "rev-vdW-DF2": -0.77, "RPBE": -0.14, "ωB97M-V": -0.97}, {"member": "GaCl₃(g) + NH₂* → NH(GaCl₂)* + HCl(g)", "note": "Its own record lists a doubt.", "r²SCAN+rVV10": -0.47, "HSE06-D3(BJ)": -0.6, "rev-vdW-DF2": -0.28, "RPBE": 0.34, "ωB97M-V": -0.46}, {"member": "GeH₄(g) + NH₂* → NH(GeH₃)* + H₂(g)", "note": "Its own record lists a doubt. Its barrier is out of a deeper well, in which a ligand has passed to the surface.", "r²SCAN+rVV10": -0.05, "HSE06-D3(BJ)": -0.09, "rev-vdW-DF2": 0.02, "RPBE": 0.43, "ωB97M-V": -0.01}, {"member": "H₂(g) + CH₃* → H* + CH₄(g)", "r²SCAN+rVV10": -0.3, "HSE06-D3(BJ)": -0.28, "rev-vdW-DF2": -0.28, "RPBE": -0.54, "ωB97M-V": -0.28}, {"member": "H₂(g) + Cl* → H* + HCl(g)", "r²SCAN+rVV10": 1.17, "HSE06-D3(BJ)": 1.16, "rev-vdW-DF2": 1.09, "RPBE": 0.85, "ωB97M-V": 1.14}, {"member": "H₂(g) + C₂H₅* → H* + C₂H₆(g)", "r²SCAN+rVV10": -0.21, "HSE06-D3(BJ)": -0.2, "rev-vdW-DF2": -0.23, "RPBE": -0.8, "ωB97M-V": -0.17}, {"member": "H₂O(g) + CH₃* → OH* + CH₄(g)", "r²SCAN+rVV10": -0.74, "HSE06-D3(BJ)": -0.57, "rev-vdW-DF2": -0.66, "RPBE": -0.64, "ωB97M-V": -0.66}, {"member": "H₂O(g) + Cl* → OH* + HCl(g)", "r²SCAN+rVV10": 0.73, "HSE06-D3(BJ)": 0.87, "rev-vdW-DF2": 0.72, "RPBE": 0.76, "ωB97M-V": 0.76}, {"member": "H₂O(g) + C₂H₅* → OH* + C₂H₆(g)", "r²SCAN+rVV10": -0.65, "HSE06-D3(BJ)": -0.48, "rev-vdW-DF2": -0.6, "RPBE": -0.9, "ωB97M-V": -0.55}, {"member": "H₂O(g) + H* → OH* + H₂(g)", "note": "Its own record lists a doubt.", "r²SCAN+rVV10": -0.45, "HSE06-D3(BJ)": -0.29, "rev-vdW-DF2": -0.38, "RPBE": -0.09, "ωB97M-V": -0.37}, {"member": "In(CH₃)₃(g) + NH₂* → NH(In(CH₃)₂)* + CH₄(g)", "note": "Its own record lists a doubt.", "r²SCAN+rVV10": -1.17, "HSE06-D3(BJ)": -1.24, "rev-vdW-DF2": -1.05, "RPBE": -0.59, "ωB97M-V": -1.09}, {"member": "Mg(C₅H₅)₂(g) + NH₂* → NH(MgC₅H₅)* + C₅H₆(g)", "note": "Its own record lists a doubt. Its barrier is out of a deeper well, in which a ligand has passed to the surface.", "r²SCAN+rVV10": 0.25, "HSE06-D3(BJ)": 0.06, "rev-vdW-DF2": 0.16, "RPBE": 0.33}, {"member": "NH₃(g) + CH₃* → NH₂* + CH₄(g)", "note": "Its own record lists a doubt.", "r²SCAN+rVV10": -0.75, "HSE06-D3(BJ)": -0.67, "rev-vdW-DF2": -0.7, "RPBE": -0.61, "ωB97M-V": -0.68}, {"member": "NH₃(g) + Cl* → NH₂* + HCl(g)", "r²SCAN+rVV10": 0.72, "HSE06-D3(BJ)": 0.77, "rev-vdW-DF2": 0.68, "RPBE": 0.79, "ωB97M-V": 0.74}, {"member": "NH₃(g) + C₂H₅* → NH₂* + C₂H₆(g)", "note": "Its own record lists a doubt.", "r²SCAN+rVV10": -0.66, "HSE06-D3(BJ)": -0.58, "rev-vdW-DF2": -0.65, "RPBE": -0.87, "ωB97M-V": -0.57}, {"member": "NH₃(g) + H* → NH₂* + H₂(g)", "r²SCAN+rVV10": -0.45, "HSE06-D3(BJ)": -0.39, "rev-vdW-DF2": -0.42, "RPBE": -0.06, "ωB97M-V": -0.4}, {"member": "N₂H₄(g) + CH₃* → N₂H₃* + CH₄(g)", "r²SCAN+rVV10": -1.67, "HSE06-D3(BJ)": -1.56, "rev-vdW-DF2": -1.5, "RPBE": -1.13, "ωB97M-V": -1.62}, {"member": "N₂H₄(g) + Cl* → N₂H₃* + HCl(g)", "note": "Its own record lists a doubt.", "r²SCAN+rVV10": -0.2, "HSE06-D3(BJ)": -0.12, "rev-vdW-DF2": -0.12, "RPBE": 0.26, "ωB97M-V": -0.2}, {"member": "N₂H₄(g) + C₂H₅* → N₂H₃* + C₂H₆(g)", "note": "Its own record lists a doubt.", "r²SCAN+rVV10": -1.58, "HSE06-D3(BJ)": -1.48, "rev-vdW-DF2": -1.44, "RPBE": -1.39, "ωB97M-V": -1.51}, {"member": "N₂H₄(g) + H* → N₂H₃* + H₂(g)", "note": "Its own record lists a doubt. Its barrier is out of a deeper well, in which a bond has already changed.", "r²SCAN+rVV10": -1.34, "HSE06-D3(BJ)": -1.24, "rev-vdW-DF2": -1.19, "RPBE": -0.57, "ωB97M-V": -1.3}, {"member": "SiH₂Cl₂(g) + NH₂* → NH(SiH₂Cl)* + HCl(g)", "note": "Its own record lists a doubt. Its barrier is out of a deeper well, in which a ligand has passed to the surface.", "r²SCAN+rVV10": -0.22, "HSE06-D3(BJ)": -0.36, "rev-vdW-DF2": -0.11, "RPBE": 0.45, "ωB97M-V": -0.34}, {"member": "SiH₄(g) + NH₂* → NH(SiH₃)* + H₂(g)", "note": "Its own record lists a doubt. Its barrier is out of a deeper well, in which a ligand has passed to the surface.", "r²SCAN+rVV10": -0.59, "HSE06-D3(BJ)": -0.61, "rev-vdW-DF2": -0.49, "RPBE": -0.06, "ωB97M-V": -0.57}, {"member": "Zn(C₂H₅)₂(g) + NH₂* → NH(ZnC₂H₅)* + C₂H₆(g)", "note": "Its own record lists a doubt. Its barrier is out of a deeper well, in which a ligand has passed to the surface.", "r²SCAN+rVV10": -1.13, "HSE06-D3(BJ)": -1.19, "rev-vdW-DF2": -0.99, "RPBE": -0.68, "ωB97M-V": -1.05}]}, {"quantity": "the adsorption energy, in eV", "methods_and_checks": ["Plane-wave PAW DFT on slabs in the DFT code, with no zero-point terms. A learned potential proposed the structures, r²SCAN+rVV10 converged them, and any other method is a single point on those. This sort of step hasn't been checked against measurements. Where 17 of our saddles' energies from the gas were set against experiments, mostly for small molecules on silicon and metals, r²SCAN+rVV10 was off by 0.38 eV on average (70% of their mean size), and too low in 16. On the same structures the error was 0.30 eV (55%) in rev-vdW-DF2, 0.28 eV (51%) in RPBE. RPBE has no dispersion term, so can put a state that dispersion binds, as it does a large adsorbed molecule, far too high. The methods' agreement is therefore also counted without it."], "members": [{"member": "AlCl₃(g) + NH₂* → NH(AlCl₂)* + HCl(g)", "note": "Its own record lists a doubt. In its adsorbed state a bond of the surface's own has already changed.", "r²SCAN+rVV10": -2.72, "HSE06-D3(BJ)": -2.91, "rev-vdW-DF2": -2.43, "RPBE": -1.56, "ωB97M-V": -2.78}, {"member": "B(C₂H₅)₃(g) + NH₂* → NH(B(C₂H₅)₂)* + C₂H₆(g)", "note": "Its own record lists a doubt. In its adsorbed state a bond of the surface's own has already changed. Its barrier is out of a deeper well, in which a ligand has passed to the surface.", "r²SCAN+rVV10": -1.12, "HSE06-D3(BJ)": -1.3, "rev-vdW-DF2": -0.98, "RPBE": 0.32, "ωB97M-V": -1.18}, {"member": "GaCl₃(g) + NH₂* → NH(GaCl₂)* + HCl(g)", "note": "Its own record lists a doubt. In its adsorbed state a bond of the surface's own has already changed.", "r²SCAN+rVV10": -2.49, "HSE06-D3(BJ)": -2.65, "rev-vdW-DF2": -2.16, "RPBE": -1.27, "ωB97M-V": -2.54}, {"member": "GeH₄(g) + NH₂* → NH(GeH₃)* + H₂(g)", "note": "Its own record lists a doubt. Its barrier is out of a deeper well, in which a ligand has passed to the surface.", "r²SCAN+rVV10": -0.62, "HSE06-D3(BJ)": -0.71, "rev-vdW-DF2": -0.52, "RPBE": 0.02, "ωB97M-V": -0.63}, {"member": "H₂(g) + CH₃* → H* + CH₄(g)", "r²SCAN+rVV10": -0.24, "HSE06-D3(BJ)": -0.24, "rev-vdW-DF2": -0.17, "RPBE": 0.06, "ωB97M-V": -0.26}, {"member": "H₂(g) + Cl* → H* + HCl(g)", "r²SCAN+rVV10": -0.29, "HSE06-D3(BJ)": -0.3, "rev-vdW-DF2": -0.21, "RPBE": 0.02, "ωB97M-V": -0.31}, {"member": "H₂(g) + C₂H₅* → H* + C₂H₆(g)", "r²SCAN+rVV10": -0.24, "HSE06-D3(BJ)": -0.25, "rev-vdW-DF2": -0.17, "RPBE": 0.04, "ωB97M-V": -0.26}, {"member": "H₂O(g) + CH₃* → OH* + CH₄(g)", "r²SCAN+rVV10": -1.41, "HSE06-D3(BJ)": -1.33, "rev-vdW-DF2": -1.18, "RPBE": -0.68, "ωB97M-V": -1.39}, {"member": "H₂O(g) + Cl* → OH* + HCl(g)", "r²SCAN+rVV10": -1.64, "HSE06-D3(BJ)": -1.56, "rev-vdW-DF2": -1.42, "RPBE": -0.89, "ωB97M-V": -1.61}, {"member": "H₂O(g) + C₂H₅* → OH* + C₂H₆(g)", "r²SCAN+rVV10": -1.4, "HSE06-D3(BJ)": -1.33, "rev-vdW-DF2": -1.18, "RPBE": -0.7, "ωB97M-V": -1.39}, {"member": "H₂O(g) + H* → OH* + H₂(g)", "note": "Its own record lists a doubt.", "r²SCAN+rVV10": -1.41, "HSE06-D3(BJ)": -1.34, "rev-vdW-DF2": -1.18, "RPBE": -0.7, "ωB97M-V": -1.4}, {"member": "Mg(C₅H₅)₂(g) + NH₂* → NH(MgC₅H₅)* + C₅H₆(g)", "note": "Its own record lists a doubt. In its adsorbed state a bond of the surface's own has already changed. Its barrier is out of a deeper well, in which a ligand has passed to the surface.", "r²SCAN+rVV10": -1.36, "HSE06-D3(BJ)": -1.62, "rev-vdW-DF2": -1.19, "RPBE": 0.1}, {"member": "NH₃(g) + CH₃* → NH₂* + CH₄(g)", "note": "Its own record lists a doubt.", "r²SCAN+rVV10": -1.97, "HSE06-D3(BJ)": -1.95, "rev-vdW-DF2": -1.73, "RPBE": -1.13, "ωB97M-V": -1.98}, {"member": "NH₃(g) + Cl* → NH₂* + HCl(g)", "r²SCAN+rVV10": -2.17, "HSE06-D3(BJ)": -2.17, "rev-vdW-DF2": -1.94, "RPBE": -1.35, "ωB97M-V": -2.17}, {"member": "NH₃(g) + C₂H₅* → NH₂* + C₂H₆(g)", "note": "Its own record lists a doubt.", "r²SCAN+rVV10": -1.94, "HSE06-D3(BJ)": -1.94, "rev-vdW-DF2": -1.72, "RPBE": -1.16, "ωB97M-V": -1.95}, {"member": "NH₃(g) + H* → NH₂* + H₂(g)", "r²SCAN+rVV10": -2.0, "HSE06-D3(BJ)": -2.0, "rev-vdW-DF2": -1.78, "RPBE": -1.22, "ωB97M-V": -2.02}, {"member": "N₂H₄(g) + CH₃* → N₂H₃* + CH₄(g)", "note": "In its adsorbed state a bond of the surface's own has already changed.", "r²SCAN+rVV10": -2.34, "HSE06-D3(BJ)": -2.28, "rev-vdW-DF2": -2.04, "RPBE": -1.13, "ωB97M-V": -2.32}, {"member": "N₂H₄(g) + Cl* → N₂H₃* + HCl(g)", "note": "Its own record lists a doubt. In its adsorbed state a bond of the surface's own has already changed.", "r²SCAN+rVV10": -2.54, "HSE06-D3(BJ)": -2.48, "rev-vdW-DF2": -2.24, "RPBE": -1.34, "ωB97M-V": -2.53}, {"member": "N₂H₄(g) + C₂H₅* → N₂H₃* + C₂H₆(g)", "note": "Its own record lists a doubt.", "r²SCAN+rVV10": -1.96, "HSE06-D3(BJ)": -1.95, "rev-vdW-DF2": -1.73, "RPBE": -1.0, "ωB97M-V": -1.94}, {"member": "N₂H₄(g) + H* → N₂H₃* + H₂(g)", "note": "Its own record lists a doubt. Its barrier is out of a deeper well, in which a bond has already changed.", "r²SCAN+rVV10": -1.92, "HSE06-D3(BJ)": -1.92, "rev-vdW-DF2": -1.69, "RPBE": -0.98, "ωB97M-V": -1.91}, {"member": "SiH₂Cl₂(g) + NH₂* → NH(SiH₂Cl)* + HCl(g)", "note": "Its own record lists a doubt. In its adsorbed state a bond of the surface's own has already changed. Its path starts with one bond already parted, for which no saddle was located. Its barrier is out of a deeper well, in which a ligand has passed to the surface.", "r²SCAN+rVV10": -0.67, "HSE06-D3(BJ)": -0.84, "rev-vdW-DF2": -0.55, "RPBE": 0.18, "ωB97M-V": -0.62}, {"member": "SiH₄(g) + NH₂* → NH(SiH₃)* + H₂(g)", "note": "Its own record lists a doubt. Its path starts with one bond already parted, for which no saddle was located. Its barrier is out of a deeper well, in which a ligand has passed to the surface.", "r²SCAN+rVV10": -0.59, "HSE06-D3(BJ)": -0.68, "rev-vdW-DF2": -0.5, "RPBE": 0.04, "ωB97M-V": -0.62}, {"member": "Zn(C₂H₅)₂(g) + NH₂* → NH(ZnC₂H₅)* + C₂H₆(g)", "note": "Its own record lists a doubt. In its adsorbed state a bond of the surface's own has already changed. Its path starts with one bond already parted, for which no saddle was located. Its barrier is out of a deeper well, in which a ligand has passed to the surface.", "r²SCAN+rVV10": -0.79, "HSE06-D3(BJ)": -0.87, "rev-vdW-DF2": -0.47, "RPBE": 0.56, "ωB97M-V": -0.8}], "agreement": {"margin": 0.03, "all methods but RPBE": {"on_each_member's_sign": {"agree": 23, "disagree": 0}, "on_each_pair's_order": {"agree": 229, "disagree": 7, "too_close_to_tell": 17}}, "all methods": {"on_each_member's_sign": {"agree": 14, "disagree": 7, "too_close_to_tell": 2}, "on_each_pair's_order": {"agree": 200, "disagree": 30, "too_close_to_tell": 23}}, "HSE06-D3(BJ) against r²SCAN+rVV10": {"on_each_member's_sign": {"agree": 23, "disagree": 0}, "on_each_pair's_order": {"agree": 233, "disagree": 5, "too_close_to_tell": 15}, "mean_difference": -0.0343, "mean_absolute_difference_as_percent_of_the_mean_size": 5.0, "mean_absolute_difference_in_changes_between_members_as_percent_of_their_mean_size": 12.2}, "rev-vdW-DF2 against r²SCAN+rVV10": {"on_each_member's_sign": {"agree": 23, "disagree": 0}, "on_each_pair's_order": {"agree": 236, "disagree": 2, "too_close_to_tell": 15}, "mean_difference": 0.202, "mean_absolute_difference_as_percent_of_the_mean_size": 13.7, "mean_absolute_difference_in_changes_between_members_as_percent_of_their_mean_size": 10.3}, "ωB97M-V against r²SCAN+rVV10": {"on_each_member's_sign": {"agree": 22, "disagree": 0}, "on_each_pair's_order": {"agree": 217, "disagree": 0, "too_close_to_tell": 14}, "mean_difference": -0.00636, "mean_absolute_difference_as_percent_of_the_mean_size": 1.5, "mean_absolute_difference_in_changes_between_members_as_percent_of_their_mean_size": 3.4}, "RPBE against r²SCAN+rVV10": {"on_each_member's_sign": {"agree": 14, "disagree": 7, "too_close_to_tell": 2}, "on_each_pair's_order": {"agree": 208, "disagree": 25, "too_close_to_tell": 20}, "mean_difference": 0.872, "mean_absolute_difference_as_percent_of_the_mean_size": 59.3, "mean_absolute_difference_in_changes_between_members_as_percent_of_their_mean_size": 42.9}}}]}